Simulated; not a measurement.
{"property": "migration barrier, by several methods", "host": "SiO2", "host_structure": "α-quartz", "defect": "interstitial Ag", "charge": 1, "unpaired_electrons": 0, "definition": "The highest point of the lowest path that was found on which the guest can travel without end in at least one direction, counted from the defect's lowest form (a form is a relaxed local minimum), at a fixed charge and spin. As for diffusion in equilibrium, the path needn't pass through that form, though a guest that starts there has to get out of it first. The guest may take a host atom's site while that atom stays beside it (within 3.3 Å for the lowest form, unless the path has a lower one, and about 4.7 Å on the way, or 0.3 Å more in the larger cell). It leaves out the energy to form the defect, and any trapping at others. That path is r²SCAN's, for travel along [0 0 1]. A rough first look in r²SCAN tried the charges +2, +1 and 0. This one was taken as the lowest of those over part of the gap. It needn't be the stable one at a given Fermi level.", "in_every_method": "The structures are r²SCAN's, in fixed supercells on the host's r²SCAN lattice, and the other methods' values are at those. A method shares the doubts of those that it builds on. There is no zero-point, thermal or spin–orbit term, and the two functionals have no added dispersion term. The values are for supercells with no spin polarisation, and a state with opposite moments on two parts of the defect can be lower. A charged cell has a uniform background, and no correction, which would nearly cancel in a barrier.", "check_against_measurements": "The only measured barriers of interstitials in oxides were of H, Li and He in TiO₂, SnO₂ and In₂O₃. The methods agreed far better with each other than with those. The search can miss a lower form or path, which no later method would mend, and a measured barrier can include trapping or be along a harder direction.", "methods": [{"method": "r²SCAN", "program": "dft", "how": "Plane-wave PAW DFT, on the host's r²SCAN lattice, with the supercell fixed and all atoms free. Forms were relaxed from many starts and joined by climbing-image elastic bands, in r²SCAN at 420 eV, in 72 sites with one mean-value k-point. The search then went on from its low forms and hops in 243 sites with the Γ point. In all it took 58 relaxations and 14 bands in r²SCAN. r²SCAN's barrier is from single points on the deciding structures, at 520 eV with one mean-value k-point. Those runs were made earlier, and aren't among the times below.", "known_error": "It missed 5 measured barriers in oxides by 0.42 eV on average (at worst 1.16 too low).", "barrier_eV": 0.07}, {"method": "HSE06", "program": "dft", "how": "r²SCAN's value, plus the change from r²SCAN to HSE06 in self-consistent single points, in 72 sites at 520 eV with one mean-value k-point.", "known_error": "It missed 5 measured barriers in oxides by 0.44 eV on average (at worst 1.17 too low).", "barrier_eV": 0.06}, {"method": "RPA+ on r²SCAN's orbitals", "program": "dft", "how": "r²SCAN's value, plus the change from r²SCAN to exact exchange with random-phase correlation and a local short-range correction, evaluated once on r²SCAN's orbitals. That is for the whole cell of 72 sites at 500 eV, without the cores' correlation, at the one k-point (½, ½, 0).", "known_error": "It missed 5 measured barriers in oxides by 0.47 eV on average (at worst 1.16 too low). Another k-point moved its change by up to 0.24 eV in a test with a small gap, and by 0.03 or less in four others.", "barrier_eV": 0.07, "each_run_with_its_scf": ["8.2 minutes on 32 vCPUs, with 15 GiB", "6.5 minutes on 32 vCPUs, with 15 GiB"]}, {"method": "RPA+ on HSE06's orbitals", "program": "dft", "how": "HSE06's value, plus the change from HSE06 to exact exchange with random-phase correlation and a local short-range correction, evaluated once on HSE06's orbitals. That is for the whole cell of 72 sites at 500 eV, without the cores' correlation, at the one k-point (½, ½, 0).", "known_error": "It missed 5 measured barriers in oxides by 0.47 eV on average (at worst 1.16 too low). Other k-points moved its change by up to 0.05 eV in five hops in Si and Ge.", "barrier_eV": 0.07, "each_run_with_its_scf": ["10.5 minutes on 32 vCPUs, with 18 GiB", "8.0 minutes on 32 vCPUs, with 18 GiB"]}, {"method": "CCSD(T) embedded in RPA+", "program": "dft", "how": "The value in RPA+ on HSE06's orbitals, plus the change when coupled cluster with singles, doubles and perturbative triples replaces it for 58 electrons on and around 1 Ag and 5 O, in the same cell and at the same k-point. It keeps about 8 to 11 virtual natural orbitals for each occupied one, with an MP2 correction for more. The rest of the crystal stays in RPA+.", "known_error": "It missed 5 measured barriers in oxides by 0.46 eV on average (at worst 1.13 too low). A larger region or more virtual orbitals moved it by up to 0.03 eV in five simple closed-shell hops.", "barrier_eV": 0.07, "each_run_with_its_scf_and_rpa": ["27.5 minutes on 32 vCPUs, with 35 GiB", "30.0 minutes on 32 vCPUs, with 36 GiB"]}], "warnings_in_those_runs": {"correlation_precision": "With these settings, the correlated method runs partly below double precision."}, "structures": {"about": "r²SCAN's places in the smaller cell, in Å, of the atoms near the change, at the minimum and then at the saddle, where like atoms are paired by nearness. The saddle needn't lie beside the minimum, so the arrows needn't show a single hop, and an atom's periodic image may be nearer to the guest than the place that is shown. A star marks CCSD(T)'s region.", "unit_cell_ang": [[4.921, 0.0, 0.0], [-2.46, 4.262, 0.0], [0.0, 0.0, 5.416]], "supercell_ang": [[9.842, 0.0, 0.0], [-4.921, 8.523, 0.0], [0.0, 0.0, 10.833]], "atoms": ["Ag* 0.00 0.00 0.00 → -0.48 0.08 -0.89", "O* -0.30 -2.22 -0.20 → -0.42 -2.13 -0.26", "O* -0.29 2.22 0.21 → -0.13 2.08 0.24", "O* -2.09 -0.76 -1.46 → -2.41 -0.97 -1.53", "O* 0.86 1.31 -1.99 → 1.08 1.38 -2.04", "O* 0.86 -1.31 1.99 → 0.74 -1.11 1.88", "O -2.09 0.76 1.47 → -1.99 0.63 1.44", "O 0.69 -0.99 -3.30 → 0.75 -0.96 -3.23", "Si -1.77 -2.25 -0.92 → -1.90 -2.39 -0.90", "Si 0.83 -2.57 0.95 → 0.72 -2.39 0.89", "Si 0.83 2.57 -0.94 → 0.96 2.57 -0.90", "Si 1.72 0.08 -2.65 → 1.86 0.10 -2.70", "Si -1.77 2.26 0.92 → -1.63 2.12 0.91", "O 2.52 -0.62 -1.43 → 2.72 -0.58 -1.51", "O 2.52 0.63 1.44 → 2.60 0.67 1.46", "Si 1.72 -0.08 2.66 → 1.67 0.00 2.61", "O -2.09 0.59 -3.74 → -2.12 0.54 -3.67", "Si -3.03 -0.07 -2.62 → -3.21 -0.12 -2.68"]}, "run_times": ["r²SCAN single point, in the DFT code, 2 runs (73 atoms): 5 to 7 s each on 16 vCPUs (AMD EPYC).", "HSE06 single point, in the DFT code, 2 runs (73 atoms): 22 to 23 s each on 16 vCPUs (AMD EPYC).", "RPA+ single point on r²SCAN's orbitals, in the DFT code, 2 runs (73 atoms): 390 to 493 s each on 32 vCPUs (AMD EPYC).", "RPA+ single point on HSE06's orbitals, in the DFT code, 2 runs (73 atoms): 481 to 630 s each on 32 vCPUs (AMD EPYC).", "CCSD(T) within RPA+ single point on HSE06's orbitals, in the DFT code, 2 runs (73 atoms): 1,652 to 1,801 s each on 32 vCPUs (AMD EPYC)."]}